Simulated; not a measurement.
{"formula": "CaLaAu4Zn2", "space_group": "P4/mmm", "property": "optical response and colour of a metal", "method": {"name": "r²SCAN", "program": "dft", "known_error": "In our tests on 21 metals, its reflectance near 633 nm missed the measured one by 4 percentage points in the median, but by 19 to 28 in copper, TiN and AuAl₂, and in an earlier test by 38 in VN."}, "notes": ["The spectrum is that of independent particles, without local fields or spin–orbit coupling. The free electrons' damping isn't calculated, but taken as 0.1 eV. The transitions between bands are smeared by 0.1 eV, and their lifetimes, which would smooth peaks and dips, are left out.", "A reflectance is a flat surface's at normal incidence, and the colour is that of its mirror reflection in daylight. They and ε are means over polarisations. The film is free-standing and has that mean ε, and the sunlight is AM1.5G. The sphere is far smaller than the wavelength, and a value for a range is a mean over photon energy.", "r²SCAN puts the filled d bands of Au too high, so any transitions from them begin too low, in a true metal by some tenths of an eV. r²SCAN misplaces the f levels of La, so the transitions from or to them are unreliable.", "The lowest plasmon is taken as the first energy at which ε₁ rises through zero with an ε₂ under 2, or under 5 if that zero is sharp. The strongest peak of energy loss can lie far higher. Over 8 eV ε₁ often grazes zero, so the plasmon can be many eV wide, and another zero could have counted. Its energy hasn't been tested against measurement."], "values": {"unscreened_plasma_energy_of_free_electrons_eV": 5.43, "polarisation_of_plasmon_and_onset": "none, as they are those of the mean ε", "lowest_plasmon_eV": 11.77, "interband_onset_eV": null, "reflectance_percent": {"450 nm": 62, "550 nm": 73, "633 nm": 76, "650 nm": 77}, "permittivity_at_633_nm": {"ε1": -15, "ε2": 11}, "interband_ε2": {"0.5 eV": 105, "0.75 eV": 54, "1 eV": 35, "1.25 eV": 30, "1.5 eV": 21, "2 eV": 10, "3 eV": 4.2, "5 eV": 6.2}, "plasmonic_quality_−ε1/ε2_at_633_nm": 1.4, "colour_CIELAB": {"L*": 88, "a*": -2, "b*": 9, "C*": 9}, "sunlight_absorbed_by_an_opaque_piece_percent": 26, "daylight_through_a_10_nm_film_percent": 37, "width_of_hyperbolic_range_eV": 0.0, "absorption_of_a_small_sphere_in_water_um2_per_um3": {"400 to 700 nm": 33, "700 to 1350 nm": 3.1}, "mean_interband_ε2_from_800_to_2500_nm": 43}, "structure": {"cell": {"a": 4.936, "c": 6.861}, "sites": [["Ca", "1a", 0, 0, 0], ["La", "1d", 0.5, 0.5, 0.5], ["Au", "4i", 0, 0.5, 0.231], ["Zn", "1b", 0, 0, 0.5], ["Zn", "1c", 0.5, 0.5, 0]], "relaxed_in": "r²SCAN", "starting_structure": "a calculated one from the Open Quantum Materials Database"}, "ground_state": {"method": "r²SCAN", "program": "dft", "energy_above_hull_meV_per_atom": 141, "magnetic_order": "none"}, "notes_on_the_results": {"notes": ["The free electrons' plasma energy is 5.43 eV (5.4 across c and 5.5 along c). The mean ε₁ first rises through zero at 3.55 eV, but with an ε₂ of 5.0 that is too damped to count as a plasmon. With such a loss a zero counts only if its width is under a fifth of its energy, and this one's width is more than that energy. The lowest zero that is sharp, or has little loss, is the plasmon at 11.77 eV.", "Up to 8 eV, the mean ε₂ of the transitions between bands has a local peak of 7.1 at 4.7 eV. It is already over 1 at 0.3 eV, the lowest energy that is looked at, so no onset is given. A clear window, in which it stays under 1 just above the plasmon, is looked for only where the plasmon lies under 5 eV.", "Between 0.5 and 5 eV, a small sphere of it in water absorbs with its most prominent peak at 2.98 eV, where its cross-section for each volume is 73 μm² per μm³ and ε is −3.7 + 4.3i for the polarisation that absorbs most. The sphere's plasmon needs ε₁ near −3.5 and a small ε₂.", "From 4.28 eV to 4.77 eV, ε₁ is negative for one polarisation and positive for another, and that is the widest of several such stretches. But to count as hyperbolic it has to be larger in size than ε₂ in both, and no such range is 0.05 eV wide. Within that stretch it comes nearest at 4.67 eV, where ε is 0.50 + 7.3i across c and −0.45 + 6.9i along c."]}, "run_times": {"this_property": ["r²SCAN single point with independent-particle optics (8 atoms, 392 k-points, 196-point k-mesh for the optics, 127 bands, k·p interpolation between the k-points): 66 s on 4 vCPUs (Intel Xeon)."]}}